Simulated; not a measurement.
{"formula": "Mg3B7O13Br", "space_group": "F-43c", "property": "phonon spectrum", "method": {"name": "harmonic phonons by finite displacements in r²SCAN", "program": "The DFT code for the forces and phonopy 4.13 for the interpolation, with our own scripts for the force constants and sums", "known_error": "In our tests of r²SCAN on insulators without moments, the highest optical frequency at Γ, without any longitudinal shift, was typically 1.3% from the measured one (91 crystals) and the entropy at 298 K 1.2% (62), with nine in ten within about 6 and 4%, but one soft polar mode was 30% too low."}, "notes": ["The force constants are from frozen waves at 3 distinct wavevectors, on a superlattice that is at least 17 Å across.", "The LO–TO splitting is from Born charges and ε∞ found by perturbation theory with r²SCAN.", "The optical frequencies at Γ are without the shift of the longitudinal modes.", "The sums over the modes are given whether or not the crystal survives to each temperature, and leave out anharmonicity and thermal expansion.", "An instability between the calculated wavevectors could be missed, as could a weak one to a uniform strain.", "The Debye temperature is that of a Debye spectrum with the same mean frequency, and can lie far from the usual one, which rests on the sound waves.", "The dispersion's lines are in the reciprocal axes of the conventional cell, and run from Γ up to the wave that doubles the primitive cell. A point with * is interpolated, which is least sure for the lowest branches, and can make a real mode imaginary. At ζ = 0 the longitudinal modes have their shift for that direction. Only the lowest and the highest modes are listed, and … stands for the rest.", "The remaining notes are on the crystal's structure and ground state.", "The gap in r²SCAN is typically 20 to 30% too narrow, by our tests."], "caution": "Some of these results are doubtful; see the notes after them.", "structure": {"cell": {"a": 12.076}, "sites": [["Mg", "24c", 0, 0.25, 0.25], ["B", "24d", 0.25, 0, 0], ["B", "32e", 0.0803, 0.0803, 0.0803], ["O", "8a", 0, 0, 0], ["O", "96h", 0.0199, 0.0978, 0.1806], ["Br", "8b", 0.25, 0.25, 0.25]], "relaxed_in": "r²SCAN", "starting_structure": "a calculated one from the Materials Project"}, "values": {"has_imaginary_modes": null, "highest_frequency_cm-1": 1294, "optical_frequencies_at_gamma_cm-1": [23, 23, 23, 89, 89, 89, 105, 105, 129, 129, 129, 197, 197, 197, 221, 221, 221, 240, 240, 241, 241, 241, 257, 268, 268, 268, 315, 315, 315, 319, 319, 319, 337, 337, 337, 349, 349, 349, 369, 375, 375, 375, 385, 385, 385, 399, 419, 419, 419, 425, 425, 467, 467, 467, 471, 471, 493, 493, 493, 507, 507, 507, 510, 510, 510, 567, 567, 567, 584, 584, 584, 617, 617, 618, 619, 619, 619, 628, 628, 628, 634, 681, 681, 681, 687, 687, 687, 738, 756, 756, 810, 810, 810, 813, 813, 813, 869, 869, 894, 894, 894, 895, 949, 961, 961, 961, 961, 961, 961, 965, 965, 965, 966, 966, 966, 977, 977, 1061, 1061, 1061, 1068, 1078, 1078, 1078, 1107, 1107, 1107, 1162, 1162, 1164, 1164, 1164, 1195, 1196, 1196, 1196, 1241, 1241, 1267, 1267, 1267], "highest_longitudinal_frequency_at_gamma_cm-1": 1269, "frequencies_at_zone_boundary_cm-1": {"X": [15, 15, 47, 90, 90, 94, 96, 109, 109, 116, 142, 142, 158, 181, 181, 196, 196, 199, 202, 221, 246, 246, 253, 268, 270, 270, 282, 286, 290, 290, 300, 312, 321, 323, 323, 324, 332, 332, 335, 336, 342, 342, 349, 375, 376, 376, 382, 391, 391, 410, 417, 422, 422, 437, 439, 462, 462, 477, 481, 481, 492, 503, 504, 504, 516, 533, 533, 534, 552, 552, 554, 554, 569, 574, 574, 582, 618, 618, 628, 631, 640, 647, 648, 648, 655, 670, 670, 729, 729, 741, 766, 768, 774, 783, 788, 788, 825, 825, 851, 861, 872, 874, 874, 878, 886, 943, 949, 949, 961, 964, 964, 966, 967, 967, 967, 969, 971, 971, 972, 1010, 1051, 1061, 1061, 1088, 1088, 1108, 1129, 1134, 1134, 1139, 1144, 1144, 1165, 1170, 1176, 1202, 1203, 1203, 1218, 1233, 1240, 1256, 1256, 1294], "L": [61, 61, 61, 61, 89, 89, 102, 102, 102, 102, 161, 161, 161, 161, 181, 181, 222, 222, 231, 231, 231, 231, 246, 246, 261, 261, 261, 261, 277, 277, 315, 315, 316, 316, 316, 316, 339, 339, 339, 339, 343, 343, 376, 376, 376, 376, 380, 380, 420, 420, 420, 420, 427, 427, 464, 464, 475, 475, 475, 475, 498, 498, 498, 498, 526, 526, 531, 531, 531, 531, 580, 580, 580, 580, 580, 580, 620, 620, 626, 626, 626, 626, 646, 646, 673, 673, 706, 706, 706, 706, 778, 778, 783, 783, 783, 783, 839, 839, 839, 839, 852, 852, 917, 917, 921, 921, 921, 921, 964, 964, 964, 964, 965, 965, 971, 971, 971, 971, 1009, 1009, 1067, 1067, 1070, 1070, 1070, 1070, 1140, 1140, 1140, 1140, 1141, 1141, 1169, 1169, 1187, 1187, 1187, 1187, 1250, 1250, 1250, 1250, 1264, 1264]}, "dispersion_cm-1": {"(ζ, 0, 0)": {"ζ = 0": [0, 0, 0, 23, 23, 63, 89, 89, 89, 105, 105, 129, 129, 130, 197, 197, 197, 221, 221, 221, 240, 240, 241, 241, 241, 257, 268, 268, 304, "…", 1195, 1196, 1196, 1241, 1241, 1267, 1267, 1267, 1269], "ζ = 1/2*": [14, 14, 70, 78, 78, 85, 89, 89, 101, 111, 124, 130, 130, 175, 194, 194, 197, 218, 224, 224, 230, "…", 1216, 1236, 1259, 1262, 1262, 1287], "ζ = 1": [15, 15, 47, 90, 90, 94, 96, 109, 109, 116, 142, 142, 158, 181, 181, 196, 196, 199, 202, 221, 246, 246, "…", 1218, 1233, 1240, 1256, 1256, 1294]}, "(ζ, ζ, 0)": {"ζ = 0": [0, 0, 0, 23, 23, 63, 89, 89, 89, 105, 105, 129, 129, 130, 197, 197, 197, 221, 221, 221, 240, 240, 241, 241, 241, 257, 268, 268, 304, "…", 1195, 1196, 1196, 1241, 1241, 1267, 1267, 1267, 1269], "ζ = 1/2*": [33, 61, 62, 77, 86, 90, 93, 100, 105, 110, 137, 154, 155, 177, 184, "…", 1247, 1248, 1252, 1271, 1272], "ζ = 1": [15, 15, 47, 90, 90, 94, 96, 109, 109, 116, 142, 142, 158, 181, 181, 196, 196, 199, 202, 221, 246, 246, "…", 1218, 1233, 1240, 1256, 1256, 1294]}, "(ζ, ζ, ζ)": {"ζ = 0": [0, 0, 0, 23, 23, 63, 89, 89, 89, 105, 105, 129, 129, 130, 197, 197, 197, 221, 221, 221, 240, 240, 241, 241, 241, 257, 268, 268, 304, "…", 1195, 1196, 1196, 1241, 1241, 1267, 1267, 1267, 1269], "ζ = 1/4*": [36, 36, 68, 68, 77, 81, 81, 90, 106, 106, 112, 134, 134, 154, 189, 189, 211, 223, 226, 226, 231, 231, 238, "…", 1194, 1194, 1242, 1242, 1262, 1262, 1265, 1267], "ζ = 1/2": [61, 61, 61, 61, 89, 89, 102, 102, 102, 102, 161, 161, 161, 161, 181, 181, 222, 222, 231, 231, 231, 231, 246, 246, 261, 261, 261, 261, 277, 277, 315, 315, 316, 316, 316, 316, 339, 339, 339, 339, 343, 343, 376, 376, 376, 376, "…", 1141, 1141, 1169, 1169, 1187, 1187, 1187, 1187, 1250, 1250, 1250, 1250, 1264, 1264]}}, "density_of_states": {"bin_width_cm-1": 100, "percent_of_modes": [5, 6, 9, 13, 9, 9, 8, 6, 5, 11, 5, 8, 5]}, "mean_frequency_cm-1": 621, "mean_frequency_by_element_cm-1": {"Mg": 279, "B": 859, "O": 614, "Br": 88}, "debye_temperature_of_the_mean_frequency_K": 1192, "widest_gap_cm-1": 0, "zero_point_energy_meV_per_atom": 115.6, "vibrational_free_energy_meV_per_atom": {"50 K": 115, "100 K": 115, "200 K": 110, "298 K": 100, "600 K": 45, "1000 K": -76}, "vibrational_entropy_J_per_K_mol_atoms": {"50 K": 0.9, "100 K": 2.6, "200 K": 7.0, "298 K": 11.4, "600 K": 23.3, "1000 K": 34.4}, "isochoric_heat_capacity_J_per_K_mol_atoms": {"50 K": 1.5, "100 K": 3.9, "200 K": 9.2, "298 K": 13.3, "600 K": 20.2, "1000 K": 23.0}, "isochoric_specific_heat_at_298_K_J_per_g_K": 0.733, "mean_on_site_force_constant_N_per_m": {"Mg": 147, "B": 541, "O": 431, "Br": 43}, "rms_displacement_along_one_axis_at_298_K_Å": null, "rms_displacement_along_one_axis_at_0_K_Å": null}, "ground_state": {"method": "r²SCAN", "program": "dft", "energy_above_hull_meV_per_atom": 0, "magnetic_order": "none"}, "notes_on_the_results": {"notes": ["The zone's boundary is listed only where a wave doubles the cell. The softest mode there has 56% of its kinetic energy on Mg and 36% on Br, and moves the atoms mostly across the wavevector. Mg moves furthest.", "The spectrum has no gap wider than 6 cm⁻¹.", "A mode at Γ or on the zone's boundary is too soft, beside the calculation's noise, to be sure of its frequency or that it's real, so the displacements are unsettled and may be far off, and the sums at 50 to 200 K are less sure than the rest."]}, "run_times": {"this_property": ["r²SCAN single point (48 atoms, 32 k-points): 22 s on 4 vCPUs (Intel Xeon).", "r²SCAN single point, 58 runs: from 8 s (48 atoms, 32 k-points) to 55 s (96 atoms, 16 k-points) on 16 vCPUs, summing to 22 min.", "r²SCAN DFPT permittivity and Born charges with their ground state (48 atoms, 3×3×3 k-mesh, further k-points of its own for the field's response): 16 s on 16 vCPUs (Intel Xeon).", "phonopy, phonon spectrum and thermal properties from given force constants (48 atoms): 8 s on 4 vCPUs (AMD EPYC).", "phonopy, phonon density of states from given force constants (48 atoms): 5 s on 4 vCPUs (AMD EPYC).", "phonopy, phonon dispersion from given force constants (48 atoms): 3 s on 4 vCPUs (AMD EPYC).", "Together these used 6.0 vCPU-hours."]}}